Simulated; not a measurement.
{"formula": "Ag3Ge5P6", "space_group": "I-43m", "property": "phonon spectrum", "method": {"name": "harmonic phonons by finite displacements in r²SCAN", "program": "The DFT code for the forces and phonopy 4.13 for the interpolation, with our own scripts for the force constants and sums", "known_error": "In our tests of r²SCAN on insulators without moments, the highest optical frequency at Γ, without any longitudinal shift, was typically 1.3% from the measured one (91 crystals) and the entropy at 298 K 1.2% (62), with nine in ten within about 6 and 4%, but one soft polar mode was 30% too low."}, "notes": ["The force constants are from frozen waves at 3 distinct wavevectors, on a superlattice that is at least 17 Å across.", "The LO–TO splitting is from Born charges and ε∞ found by perturbation theory with r²SCAN.", "The optical frequencies at Γ are without the shift of the longitudinal modes.", "The sums over the modes are given whether or not the crystal survives to each temperature, and leave out anharmonicity and thermal expansion.", "An instability between the calculated wavevectors could be missed, as could a weak one to a uniform strain.", "The Debye temperature is that of a Debye spectrum with the same mean frequency, and can lie far from the usual one, which rests on the sound waves.", "The dispersion's lines are in the reciprocal axes of the conventional cell, and run from Γ up to the wave that doubles the primitive cell. A point with * is interpolated, which is least sure for the lowest branches, and can make a real mode imaginary. At ζ = 0 the longitudinal modes have their shift for that direction."], "structure": {"cell": {"a": 10.358}, "sites": [["Ag", "12e", 0.1951, 0, 0], ["Ge", "8c", 0.2123, 0.2123, 0.2123], ["Ge", "12d", 0.25, 0.5, 0], ["P", "24g", 0.1284, 0.1284, 0.6391]], "relaxed_in": "r²SCAN", "starting_structure": "a measured one from the Crystallography Open Database"}, "values": {"has_imaginary_modes": false, "highest_frequency_cm-1": 389, "optical_frequencies_at_gamma_cm-1": [19, 19, 19, 56, 56, 56, 76, 76, 83, 83, 83, 84, 99, 99, 99, 103, 103, 103, 115, 115, 115, 123, 126, 126, 126, 127, 127, 128, 128, 128, 129, 129, 129, 151, 151, 151, 157, 158, 158, 172, 172, 172, 190, 190, 190, 290, 290, 290, 297, 297, 297, 309, 309, 309, 313, 316, 316, 316, 326, 326, 345, 345, 356, 357, 360, 360, 360, 364, 364, 369, 369, 369, 371, 371, 371, 382, 382, 382, 387, 387, 387], "highest_longitudinal_frequency_at_gamma_cm-1": 389, "frequencies_at_zone_boundary_cm-1": {"N": [22, 24, 27, 41, 46, 46, 53, 73, 74, 76, 78, 83, 85, 85, 89, 92, 94, 95, 99, 100, 103, 107, 108, 112, 114, 116, 118, 120, 120, 124, 126, 126, 128, 130, 132, 135, 143, 155, 156, 159, 168, 170, 174, 175, 179, 182, 184, 185, 293, 294, 295, 295, 297, 300, 301, 301, 312, 313, 317, 323, 326, 335, 336, 338, 338, 340, 354, 354, 355, 361, 364, 367, 368, 369, 372, 377, 379, 379, 380, 381, 385, 385, 386, 387], "H": [27, 27, 27, 45, 45, 45, 75, 75, 77, 77, 77, 80, 80, 80, 88, 88, 88, 91, 91, 91, 106, 106, 106, 116, 116, 121, 121, 121, 129, 129, 129, 131, 133, 133, 136, 136, 136, 143, 153, 153, 153, 174, 174, 174, 183, 183, 183, 196, 294, 294, 294, 297, 297, 297, 304, 304, 306, 306, 306, 331, 331, 335, 342, 342, 342, 350, 350, 350, 350, 364, 364, 364, 369, 369, 369, 380, 380, 380, 380, 380, 380, 387, 387, 387]}, "dispersion_cm-1": {"(ζ, 0, 0)": {"ζ = 0": [0, 0, 0, 19, 19, 19, 56, 56, 58, 76, 76, 83, 83, 83, 84, 99, 99, 99, 103, 103, 103, 115, 115, 115, 123, 126, 126, 126, 127, 127, 128, 128, 128, 129, 129, 129, 151, 151, 151, 157, 158, 158, 172, 172, 173, 190, 190, 190, 290, 290, 290, 297, 297, 297, 309, 309, 311, 313, 316, 316, 316, 326, 326, 345, 345, 356, 357, 360, 360, 364, 364, 366, 369, 369, 369, 371, 371, 373, 382, 382, 382, 387, 387, 389], "ζ = 1/2*": [25, 25, 26, 40, 40, 48, 65, 65, 76, 76, 77, 81, 84, 84, 93, 93, 94, 96, 97, 97, 102, 106, 110, 110, 114, 114, 120, 120, 121, 123, 123, 130, 131, 135, 135, 136, 142, 151, 156, 156, 166, 168, 174, 174, 178, 185, 185, 189, 292, 293, 293, 297, 297, 298, 305, 308, 308, 311, 312, 326, 326, 329, 339, 340, 341, 346, 351, 356, 356, 359, 362, 366, 366, 374, 374, 374, 377, 381, 381, 381, 384, 386, 387, 387], "ζ = 1": [27, 27, 27, 45, 45, 45, 75, 75, 77, 77, 77, 80, 80, 80, 88, 88, 88, 91, 91, 91, 106, 106, 106, 116, 116, 121, 121, 121, 129, 129, 129, 131, 133, 133, 136, 136, 136, 143, 153, 153, 153, 174, 174, 174, 183, 183, 183, 196, 294, 294, 294, 297, 297, 297, 304, 304, 306, 306, 306, 331, 331, 335, 342, 342, 342, 350, 350, 350, 350, 364, 364, 364, 369, 369, 369, 380, 380, 380, 380, 380, 380, 387, 387, 387]}, "(ζ, ζ, 0)": {"ζ = 0": [0, 0, 0, 19, 19, 19, 56, 56, 58, 76, 76, 83, 83, 83, 84, 99, 99, 99, 103, 103, 103, 115, 115, 115, 123, 126, 126, 126, 127, 127, 128, 128, 128, 129, 129, 129, 151, 151, 151, 157, 158, 158, 172, 172, 173, 190, 190, 190, 290, 290, 290, 297, 297, 297, 309, 309, 311, 313, 316, 316, 316, 326, 326, 345, 345, 356, 357, 360, 360, 364, 364, 366, 369, 369, 369, 371, 371, 373, 382, 382, 382, 387, 387, 389], "ζ = 1/4*": [21, 22, 24, 26, 33, 46, 55, 61, 67, 77, 78, 78, 84, 84, 89, 94, 96, 97, 101, 106, 106, 108, 112, 114, 116, 116, 119, 120, 123, 126, 127, 128, 129, 129, 132, 139, 146, 154, 156, 156, 163, 164, 173, 175, 175, 187, 187, 188, 292, 292, 292, 297, 297, 298, 306, 307, 310, 313, 316, 319, 320, 330, 332, 343, 343, 349, 355, 355, 359, 359, 364, 366, 366, 371, 372, 375, 376, 378, 381, 382, 383, 386, 387, 388], "ζ = 1/2": [22, 24, 27, 41, 46, 46, 53, 73, 74, 76, 78, 83, 85, 85, 89, 92, 94, 95, 99, 100, 103, 107, 108, 112, 114, 116, 118, 120, 120, 124, 126, 126, 128, 130, 132, 135, 143, 155, 156, 159, 168, 170, 174, 175, 179, 182, 184, 185, 293, 294, 295, 295, 297, 300, 301, 301, 312, 313, 317, 323, 326, 335, 336, 338, 338, 340, 354, 354, 355, 361, 364, 367, 368, 369, 372, 377, 379, 379, 380, 381, 385, 385, 386, 387]}, "(ζ, ζ, ζ)": {"ζ = 0": [0, 0, 0, 19, 19, 19, 56, 56, 58, 76, 76, 83, 83, 83, 84, 99, 99, 99, 103, 103, 103, 115, 115, 115, 123, 126, 126, 126, 127, 127, 128, 128, 128, 129, 129, 129, 151, 151, 151, 157, 158, 158, 172, 172, 173, 190, 190, 190, 290, 290, 290, 297, 297, 297, 309, 309, 311, 313, 316, 316, 316, 326, 326, 345, 345, 356, 357, 360, 360, 364, 364, 366, 369, 369, 369, 371, 371, 373, 382, 382, 382, 387, 387, 389], "ζ = 1/2*": [21, 21, 21, 43, 43, 43, 63, 63, 66, 66, 66, 83, 83, 89, 89, 89, 91, 91, 91, 110, 113, 113, 113, 115, 115, 115, 124, 126, 126, 126, 132, 132, 132, 134, 134, 140, 140, 140, 145, 165, 165, 165, 177, 177, 177, 184, 184, 184, 296, 296, 296, 297, 297, 297, 298, 298, 307, 318, 318, 318, 332, 332, 332, 338, 338, 338, 359, 359, 365, 365, 365, 365, 365, 365, 370, 375, 375, 375, 379, 386, 386, 386, 386, 386], "ζ = 1": [27, 27, 27, 45, 45, 45, 75, 75, 77, 77, 77, 80, 80, 80, 88, 88, 88, 91, 91, 91, 106, 106, 106, 116, 116, 121, 121, 121, 129, 129, 129, 131, 133, 133, 136, 136, 136, 143, 153, 153, 153, 174, 174, 174, 183, 183, 183, 196, 294, 294, 294, 297, 297, 297, 304, 304, 306, 306, 306, 331, 331, 335, 342, 342, 342, 350, 350, 350, 350, 364, 364, 364, 369, 369, 369, 380, 380, 380, 380, 380, 380, 387, 387, 387]}}, "density_of_states": {"bin_width_cm-1": 20, "percent_of_modes": [0, 4, 4, 5, 10, 9, 11, 4, 6, 4, 0, 0, 0, 0, 7, 6, 6, 6, 11, 7]}, "mean_frequency_cm-1": 211, "mean_frequency_by_element_cm-1": {"Ag": 87, "Ge": 178, "P": 300}, "debye_temperature_of_the_mean_frequency_K": 404, "widest_gap_cm-1": 94, "branch_groups": [{"branches": 48, "range_cm-1": [0, 196], "kinetic_energy_percent": {"Ge": 49, "Ag": 37, "P": 14}}, {"branches": 36, "range_cm-1": [290, 389], "kinetic_energy_percent": {"P": 81, "Ge": 19}}], "zero_point_energy_meV_per_atom": 39.2, "vibrational_free_energy_meV_per_atom": {"50 K": 38, "100 K": 34, "200 K": 16, "298 K": -12, "600 K": -138, "1000 K": -365}, "vibrational_entropy_J_per_K_mol_atoms": {"50 K": 4.3, "100 K": 11.3, "200 K": 22.9, "298 K": 31.4, "600 K": 47.9, "1000 K": 60.4}, "isochoric_heat_capacity_J_per_K_mol_atoms": {"50 K": 6.9, "100 K": 13.3, "200 K": 20.0, "298 K": 22.4, "600 K": 24.3, "1000 K": 24.7}, "isochoric_specific_heat_at_298_K_J_per_g_K": 0.359, "mean_on_site_force_constant_N_per_m": {"Ag": 63, "Ge": 178, "P": 179}, "rms_displacement_along_one_axis_at_298_K_Å": {"Ag": 0.17, "Ge": 0.088, "P": 0.086}, "rms_displacement_along_one_axis_at_0_K_Å": {"Ag": 0.052, "Ge": 0.042, "P": 0.048}}, "measured": ["Measured: heat capacity 610.4 J/(mol K) for Ag6Ge10P12, or 21.8 J/(K·mol of atoms) (300 K, smoothed by polynomial fit to measured data, heat flow calorimetry).", "Measured: heat capacity 610.4 J/(mol K) for Ag6Ge10P12 (300 K, smoothed by polynomial fit to measured data, heat flow calorimetry)."], "ground_state": {"method": "r²SCAN", "program": "dft", "energy_above_hull_meV_per_atom": 0, "magnetic_order": "none"}, "notes_on_the_results": {"notes": ["The zone's boundary is listed only where a wave doubles the cell. The softest mode there has 94% of its kinetic energy on Ag. Ag moves furthest.", "The remaining notes are on the crystal's structure and ground state.", "At its size, the gap in r²SCAN is typically 20 to 40% too narrow, by our tests, and can be under half the real one."]}, "run_times": {"this_property": ["r²SCAN single point (28 atoms, 128 k-points): 76 s on 4 vCPUs (AMD EPYC).", "r²SCAN single point, 39 runs: from 48 s (28 atoms, 128 k-points) to 5.9 min (56 atoms, 4×4×4 k-mesh) on 16 vCPUs (AMD EPYC), summing to 1.9 h.", "r²SCAN DFPT permittivity and Born charges with their ground state (28 atoms, 5×5×5 k-mesh, further k-points of its own for the field's response): 3.6 min on 16 vCPUs (AMD EPYC).", "phonopy, phonon spectrum and thermal properties from given force constants (28 atoms): 3 s on 4 vCPUs (AMD EPYC).", "phonopy, phonon density of states from given force constants (28 atoms): 2 s on 4 vCPUs (AMD EPYC).", "phonopy, phonon dispersion from given force constants (28 atoms): 2 s on 4 vCPUs (AMD EPYC).", "Together these used 31 vCPU-hours."]}}